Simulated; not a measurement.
{"formula": "Li8Sm7Ge10", "space_group": "Cmmm", "property": "electric field gradients and quadrupole couplings", "method": {"name": "r²SCAN", "program": "our DFT code", "known_error": "In our tests on 74 crystals, 83 quadrupole couplings of various elements lay typically 10% from the measured ones, and within 25% four times in five, though small ones can be far off."}, "notes": ["The gradients are for atoms at rest. Vzz is the tensor's principal value of largest size. A coupling is the size of eQVzz/h, for the isotope's tabulated quadrupole moment Q (Stone, IAEA, INDC(NDS)-0833, 2021). A site's number counts its element's sites in the structure's order.", "In our tests on five metals of lanthanides with 4f in the core, each relaxed in both codes, our DFT code's and VASP's gradients at atoms other than the lanthanide and Pt differed by up to a quarter, and small ones and their asymmetries by more.", "Any hyperfine field from the 4f moments of Sm is left out.", "The remaining notes are on the crystal's structure and ground state.", "Sm is calculated as trivalent, with its 4f electrons held in the core, so their moment and levels are left out. Its PAW file is pslibrary's, regenerated with an added f projector that was set by agreement with VASP."], "values": {"sites": {"Li1": {"Vzz_1e21_V_per_m2": -0.06, "asymmetry": 0.5, "Vzz_axis": "along c", "isotope": "7Li", "quadrupole_coupling_size_MHz": 0.06, "highest_NQR_line_MHz": 0.031}, "Li2": {"Vzz_1e21_V_per_m2": 0.05, "asymmetry": 0.17, "Vzz_axis": "at 23° to its shortest bond (to Li)", "isotope": "7Li", "quadrupole_coupling_size_MHz": 0.051, "highest_NQR_line_MHz": 0.026}, "Sm1": {"Vzz_1e21_V_per_m2": null}, "Sm2": {"Vzz_1e21_V_per_m2": null}, "Sm3": {"Vzz_1e21_V_per_m2": null}, "Sm4": {"Vzz_1e21_V_per_m2": null}, "Ge1": {"Vzz_1e21_V_per_m2": 9.08, "asymmetry": 0.01, "isotope": "73Ge", "quadrupole_coupling_size_MHz": 43.1, "highest_NQR_line_MHz": 7.18}, "Ge2": {"Vzz_1e21_V_per_m2": 7.77, "asymmetry": 0.24, "isotope": "73Ge", "quadrupole_coupling_size_MHz": 36.8, "highest_NQR_line_MHz": 6.11}, "Ge3": {"Vzz_1e21_V_per_m2": 7.72, "asymmetry": 0.1, "isotope": "73Ge", "quadrupole_coupling_size_MHz": 36.6, "highest_NQR_line_MHz": 6.1}, "Ge4": {"Vzz_1e21_V_per_m2": -7.55, "asymmetry": 0.71, "isotope": "73Ge", "quadrupole_coupling_size_MHz": 35.8, "highest_NQR_line_MHz": 5.72}}}, "structure": {"cell": {"a": 6.828, "b": 33.09, "c": 4.373}, "sites": [["Li", "8p", 0.1884, 0.3572, 0], ["Li", "8q", 0.1908, 0.0754, 0.5], ["Sm", "2a", 0, 0, 0], ["Sm", "4i", 0, 0.4428, 0], ["Sm", "4j", 0, 0.161, 0.5], ["Sm", "4j", 0, 0.2796, 0.5], ["Ge", "4h", 0.3146, 0, 0.5], ["Ge", "4i", 0, 0.0938, 0], ["Ge", "4j", 0, 0.3735, 0.5], ["Ge", "8p", 0.1832, 0.2152, 0]], "relaxed_in": "r²SCAN", "starting_structure": "a measured one from the Crystallography Open Database"}, "ground_state": {"method": "r²SCAN", "program": "our DFT code", "energy_above_hull_meV_per_atom": 0, "magnetic_order_without_4f_moments": "none"}, "notes_on_the_results": {"notes": ["In 10²¹ V/m², Vzz comes out as +8.82 (asymmetry 0.18) at Sm1, +9.53 (asymmetry 0.15) at Sm2, +8.26 (asymmetry 0.52) at Sm3 and +5.92 (asymmetry 0.46) at Sm4. That isn't given as a value, since the 4f electrons are frozen as a round shell, which leaves out their own gradient.", "At Ge1, Ge2, Ge3 and Ge4, a coarser mesh of k-points may change the gradient by up to a quarter, or by 0.04 × 10²¹ V/m² where it is small."]}, "run_times": {"this_property": ["Our DFT code, r²SCAN single point with electric field gradients, 2 runs (25 atoms): 15 s (112 k-points) and 26 s (192 k-points) on 16 vCPUs (AMD EPYC)."]}}